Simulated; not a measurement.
{"formula": "PuHCl4", "space_group": "P-1", "property": "refractive index and optical absorption", "method": {"name": "r²SCAN+rVV10 by independent particles, moved to HSE06's gap, without excitons, local fields, phonons or spin–orbit coupling", "program": "dft", "known_error": "We have no test on magnets, and in our tests on 54 other crystals with direct gaps over 1.2 eV, it missed the refractive index measured below the gap by 3% on average."}, "notes": ["Spin–orbit coupling, which is left out, splits a partly filled f shell, and may change the gap and this spectrum markedly.", "The onsets share the error of HSE06's gap. We have no test on such magnets, and in our tests on four magnetic dioxides of actinides HSE06 missed the measured gap by 0.3 eV on average.", "Coordinates of k are in the reciprocal axes of the conventional cell.", "The remaining notes are on the crystal's structure and ground state.", "A partly filled 5f shell has several states in r²SCAN, and a calculation can end in one that is up to 0.1 eV per atom above the lowest, with another gap and another ranking of the magnetic orders. An order of the 5f electrons can distort a crystal far more here than it really does: in our tests it strained a cubic one by 3.5%.", "r²SCAN puts the filled 5f levels of plutonium too high and the empty ones too low, so the real gap may be much wider than r²SCAN's, as it was by 1.5 to 2 eV in our tests of three dioxides.", "With spin–orbit coupling a gap in r²SCAN+rVV10 is usually too narrow, so it needn't be nearer the real one than the gap without.", "r²SCAN+rVV10 can choose the wrong magnetic order, or give one to a crystal that really has none."], "caution": "Some of these results are doubtful; see the notes after them.", "values": {"refractive_index_at_long_wavelengths": 1.77, "electronic_permittivity": 3.14, "refractive_index_at_589_nm": 1.8, "refractive_index_at_589_nm_by_polarisation": {"at 50° from a": 1.77, "at 54° from b": 1.79, "at 45° from b": 1.84}, "birefringence_at_long_wavelengths": 0.064, "birefringence_at_589_nm": 0.069, "abbe_number": 36, "onset_of_direct_absorption_at_1_per_μm_eV": 3.48, "onset_above_band_gap_eV": 0.08, "onset_of_direct_absorption_at_10_per_μm_eV": 5.9, "direct_absorption_at_589_nm_per_μm": 0, "efficiency_of_an_ideal_solar_cell_0.5_μm_thick_by_direct_absorption_percent": 1.3}, "structure": {"cell": {"a": 6.227, "b": 7.086, "c": 7.165, "alpha": 108.33, "beta": 102.09, "gamma": 97.78}, "sites": [["Pu", "2i", 0.0223, 0.3091, 0.1855], ["H", "2i", 0.4517, 0.2052, 0.4743], ["Cl", "2i", 0.2404, 0.077, 0.9393], ["Cl", "2i", 0.2497, 0.1007, 0.4495], ["Cl", "2i", 0.2723, 0.6125, 0.5688], ["Cl", "2i", 0.2756, 0.6055, 0.0914]], "relaxed_in": "r²SCAN+rVV10", "starting_structure": "a calculated one from the Alexandria database"}, "ground_state": {"method": "r²SCAN+rVV10", "program": "dft", "energy_above_hull_meV_per_atom": 53, "magnetic_order": "ferromagnetic", "kind_of_order_is_decided_in_this_method": false}, "notes_on_the_results": {"notes": ["Every transition is moved up by 2.51 eV, which makes the least direct gap 3.45 eV, as in HSE06. The band gap in HSE06 is 3.40 eV, and without phonons nothing is absorbed between the two.", "The transition across r²SCAN+rVV10's least direct gap, at the zone-boundary point k = (0.5, 0, 0), is forbidden or nearly so: its Kane energy 2|p|²/m is under 0.01 eV. No transition at that point up to 3.0 eV higher has a mean Kane energy of 1 eV.", "Some polarisation reaches 1 per μm at 3.46 eV, and at 3.59 eV all of them do, a spread of 0.13 eV. The first polarisation lies at 7° from b and the last perpendicular to the bc plane, 85° apart.", "Up to 10 eV, the mean ε₂, smoothed by 0.1 eV, has peaks of 0.42 at 3.7 eV and 1.4 at 6.5 eV.", "The shift exceeds the gap that it corrects, so the strength of the absorption near the edge is uncertain. Where that absorption is strong, the index is uncertain too, even at long wavelengths. In a magnet one shift for all transitions is crude, and those within an ion's own shell, which colour many such crystals, are missing. Local fields would lower the index and the absorption most for light polarised perpendicular to its layers. In our tests on four layered semiconductors, that index less the one within the layers was 0.2 to 0.6 too high, so a large birefringence may be half the real one, and a small one many times too small or of the wrong sign. With Pu, spin–orbit coupling could lower the edge by anything from almost nothing to about 1.2 eV, and no value from this spectrum is corrected for that. If p, d or f levels of Pu form a band edge, spin–orbit coupling mixes them, which can brighten a weak or forbidden transition, though not one that parity forbids, and can shrink the spread between polarisations. r²SCAN+rVV10 misplaces the f levels of Pu, so the transitions from or to them are unreliable.", "The remaining notes are on the crystal's structure and ground state.", "The crystal's relaxation began in space group C2/c with 12 atoms in the primitive cell, and didn't keep that symmetry.", "The ground state's moments on plutonium are the spins alone, without the orbital moments that spin–orbit coupling brings. The real moments on plutonium, and their order, may be quite different, or they may vanish.", "The magnetic order is undecided, since the lowest states are too close to rank with confidence.", "The gap depends on the order: in r²SCAN+rVV10 and on the same k-points, another state, with opposed spins and no net moment, has a gap that is 0.06 eV wider."]}, "run_times": {"this_property": ["HSE06 single point with band energies, 2 runs (12 atoms, 36 k-points, bands at 6 k-points, spin-polarised): 9.4 to 10 min each on 16 vCPUs (Intel Xeon).", "PBEsol+U single point, 2 runs (12 atoms, 12 k-points, spin-polarised): 12 to 22 s each on 4 vCPUs (Intel Xeon).", "PBEsol+U search for the lowest filling of the orbitals (12 atoms, 12 k-points, spin-polarised, light settings): 54 s on 4 vCPUs (Intel Xeon).", "r²SCAN+rVV10 single point with independent-particle optics, 2 runs (12 atoms, 150 k-points, spin-polarised): 3.2 min (1 k-point for the optics, 43 empty bands) and 8.1 min (78 empty bands, k·p interpolation between the k-points) on 16 vCPUs (Intel Xeon).", "Together these used 8.4 vCPU-hours."]}}